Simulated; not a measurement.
{"formula": "SrPt4In6", "space_group": "I-42m", "property": "relaxed structure and formation energy", "method": {"name": "r²SCAN", "program": "our DFT code", "known_error": "On alloys and other crystals with few anions or none in our tests, it missed measured formation enthalpies by 0.05 eV per atom and volumes by 1.5% on average. Its competing phases and elements may have used any of our builds. Put on one zero, their energies agreed within 0.13 meV per atom in nine of ten, but about one magnetic run in fifty ended in another state."}, "notes": ["A learned potential took the relaxation's first steps, and DFT finished it. No distortion of lower symmetry was looked for, except any that an order of spins or orbitals brings, so the crystal may be unstable against one.", "The values with spin–orbit coupling rest on a further run, with no atom moved. All the others leave it out. In our tests on six compounds, our DFT code and VASP differed by 0.01 eV per atom on average in the coupling's effect on the formation energy.", "The hull is built from a list of measured and predicted phases of these elements, in the same method. Most of those were relaxed by a learned potential and then loosely by DFT, which in a few left the potential's cell as it was.", "In our tests the cohesive energies of 22 transition metals missed by 0.4 eV per atom on average, and a compound carries its elements' errors in proportion.", "The states at the Fermi level are averaged over about 0.1 eV.", "A label such as In1 counts that element's sites, in the structure's order.", "The formation energy is relative to fcc Sr (ferromagnetic in r²SCAN, unlike the real metal; the moments lower that metal by about 8 meV per Sr atom), fcc Pt and tetragonal In.", "Our list of phases has no other structure of this formula, so none was compared."], "structure": {"cell": {"a": 7.05, "c": 9.985}, "sites": [["Sr", "2a", 0, 0, 0], ["Pt", "8i", 0.1761, 0.1761, 0.4229], ["In", "4c", 0, 0.5, 0], ["In", "8i", 0.1739, 0.1739, 0.7045]], "relaxed_in": "r²SCAN", "before_relaxation": {"source": "a calculated one from the Alexandria database", "space_group": "I-42m", "cell": {"a": 7.104, "c": 10.085}, "sites": [["Sr", "2a", 0, 0, 0], ["Pt", "8i", 0.176, 0.176, 0.4237], ["In", "4c", 0, 0.5, 0], ["In", "8i", 0.1743, 0.1743, 0.7054]]}}, "values": {"formation_energy_eV_per_atom": -0.69, "energy_above_hull_meV_per_atom": 15, "cohesive_energy_eV_per_atom": 4.23, "band_gap_eV": 0.0, "states_at_fermi_level_per_eV_per_atom": 0.44, "unenhanced_sommerfeld_coefficient_mJ_per_K2_per_mol_of_atoms": 1.05, "density_g_per_cm3": 10.42, "volume_Å3_per_atom": 22.56, "magnetic_order": "none", "formation_energy_with_spin_orbit_eV_per_atom": -0.67, "band_gap_with_spin_orbit_eV": 0.0, "states_at_fermi_level_with_spin_orbit_per_eV_per_atom": 0.4, "dimensions_of_bonding": 3, "is_polar": false, "nearest_neighbours_Å": {"Pt–In": 2.64, "Sr–Pt": 3.32}, "neighbours": {"Sr": "4 Pt at 3.32 Å and 12 In (4 at 3.42, 4 at 3.53 and 4 at 3.84 Å)", "Pt": "6 In at 2.64 to 2.81 Å, 2 Pt at 2.92 Å and 1 Sr at 3.32 Å", "In1": "4 Pt at 2.71 Å, 4 In at 3.31 Å and 2 Sr at 3.53 Å", "In2": "4 Pt (1 at 2.64, 2 at 2.78 and 1 at 2.81 Å), 3 In (2 at 3.31 and 1 at 3.47 Å) and 2 Sr at 3.42 and 3.84 Å [4 more In at 3.80 Å]"}, "lowest_mixture_of_other_formulas": [{"formula": "Sr4Pt9In13", "space_group": "P-6m2", "share_of_atoms": 0.591, "formation_energy_eV_per_atom": -0.768, "structure_is_by_analogy": true}, {"formula": "PtIn2", "space_group": "Fm-3m", "share_of_atoms": 0.273, "formation_energy_eV_per_atom": -0.608, "structure_is_from": "the Materials Project"}, {"formula": "PtIn", "space_group": "P6_3/mmc", "share_of_atoms": 0.136, "formation_energy_eV_per_atom": -0.626, "structure_is_from": "OQMD"}], "energy_above_that_mixture_meV_per_atom": 15}, "notes_on_the_results": {"notes": ["The relaxed crystal is itself among the listed phases, one from Alexandria.", "No lower state came from starting with parallel spins."]}, "run_times": {"relaxation_and_ground_state": ["The learned potential PET-MAD, first guess at the structure, which DFT may not use (11 atoms): 12 s on 4 vCPUs (AMD EPYC).", "Our DFT code, r²SCAN single point, 5 runs (11 atoms): from 11 s (5×5×5 k-mesh, light settings) to 30 s (7×7×7 k-mesh) on 4 vCPUs (AMD EPYC), summing to 1.8 min.", "Our DFT code, r²SCAN relaxation (11 atoms, 192 k-points, 5 steps): 14 s on 16 vCPUs (AMD EPYC).", "Our DFT code, r²SCAN single point with band energies (11 atoms, 200 k-points, bands at 106 k-points): 16 s on 16 vCPUs (AMD EPYC).", "Our DFT code, r²SCAN single point with density of states (11 atoms, 75 k-points, 600-point k-mesh for the density of states): 35 s on 4 vCPUs (AMD EPYC).", "Our DFT code, r²SCAN+SOC single point with density of states (11 atoms, 75 k-points, 600-point k-mesh for the density of states): 33 s on 16 vCPUs (AMD EPYC).", "Together these used 27 vCPU-minutes."]}}